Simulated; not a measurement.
{"material": "Hf0.5Zr0.5O2, as a (001) film at 0% biaxial strain", "series": ["Fluorite oxides, in a cell of 32 formula units, as a (001) film at 0% strain: the host changes", "Hf0.5Zr0.5O2, in a cell of 32 formula units, as a film at 0% strain: the film's plane changes", "Hf0.5Zr0.5O2, in a cell of 32 formula units, as a (001) film: the strain changes"], "method": "Plane-wave PAW DFT in our DFT code, with static nuclei, in a neutral periodic cell of 32 formula units, Hf16Zr16O64. Structures were searched with the learned potential PET-MAD, which also proposed the steps, and relaxed on r²SCAN+rVV10's forces at the k-point (¼, ¼, ¼). Values in r²SCAN, PBEsol and LDA are each relaxed again in that functional, on its own lattice, and HSE06's are single points on the r²SCAN+rVV10 structures. Energies, gaps and charges are taken on four k-points that include Γ, after a search for lower electronic states, which also tries spin in the main method, and in the others if the gap is narrow. A gap is between the last filled and the first empty level there, a defect's included. The smooth cutoff is centred at 570 eV, or 510 eV in HSE06. The film is a bulk cell with no surfaces, whose plane is held at this strain from the same composition's stress-free polar phase (positive is tensile). It can stretch and shear out of that plane. The polar phase's long axis is a, its polar and spacer layers alternate along b, and its polar axis is c. Space groups are those of the pure oxides. Each phase was tested for a plateau by relaxing its atoms further, towards 0.001 eV/Å, and then its cell if they moved, and any fall of over 0.5 meV per formula unit was kept. The cations are in one fixed quasi-random arrangement. Coordinations are Hoppe's effective ones, with their weighted bond lengths. Each rival phase is clamped to the same plane, in the lowest of the orientations that fit it best. The polar phase has the film's named orientation, and is listed again in its own lowest one, which is the fair match for its rivals. Lattices are in the first one's axes. The other methods keep the main one's orientations, which needn't be their lowest, as the functionals differ in how far they favour a denser one. A phase that wasn't found may last in an orientation that fits less well. Two cells' levels are lined up by the mean electrostatic potential at their O atoms. There is no vibrational, surface or interface energy.", "known_errors": ["The checks against measurements give mean differences, for r²SCAN+rVV10 unless another method is named. Our marks were set beforehand. A value's is in brackets, and changes between compositions or stresses have to be within 50% of their size, with 80% going the right way.", "The polar phase's lattice constants, against measured ones of HfO2 with Ce, Y or Zr and of ZrO2: 0.6% off on 16 values (mark 1%). This met our marks.", "The HSE06 gap, against a film of Hf0.5Zr0.5O2: 6% too high on 1 value (mark 10%). This met our marks.", "The tetragonal phase's energy over the monoclinic's at 0 K, against the heats of that change in hot HfO2 and ZrO2: 28% too high on 2 values (mark 30%); the change is 98% off. This missed our marks.", "Whether the dopants with which one lab found a high remanent polarisation (Y, La, Sr, Ba, Nd, Sm and Er) favour polar over monoclinic HfO2, at 6.25%, more than those with a low one (Al, Ga, In, Mg, Co and Ni): 42 of 42 pairs go the right way. This met our marks. The order within either group wasn't tested.", "Which way HfO2's phases move with more Y, Sr, Ba, Mg or Ce, against experiment: 5 of 6 go the right way. This met our marks. The wrong one is Mg's.", "Other dopants weren't checked, nor the effects of vacancies or strain.", "VASP's r²SCAN+rVV10 differs by 6% on 23 energies (of 36 meV per formula unit on average).", "In undoped crystals, on 33 energies (of 47 meV per formula unit on average), the differences from the RPA are 6% for r²SCAN+rVV10, 33% for r²SCAN, 13% for PBEsol, 35% for LDA and 50% for HSE06.", "A doped cell's stress-free phases are searched twice, the second time harder. So a lower form may remain.", "Another quasi-random arrangement of the dopants changed 84 energies between phases by 24% on average, and 28 meV per formula unit at most."], "energy_over_the_polar_phase_meV_per_formula_unit": {"monoclinic (P2₁/c)": {"r²SCAN+rVV10": -34.3, "r²SCAN": -48.2, "PBEsol": -50.7, "LDA": -39.8, "HSE06": -55.8, "methods_agree_on_the_sign": "yes"}, "antipolar orthorhombic (Pbca)": {"r²SCAN+rVV10": -15.9, "r²SCAN": -11.7, "PBEsol": -13.2, "LDA": -15.4, "HSE06": -9.0, "methods_agree_on_the_sign": "yes"}, "tetragonal (P4₂/nmc)": {"r²SCAN+rVV10": 58.8, "r²SCAN": 60.0, "PBEsol": 56.3, "LDA": 49.5, "HSE06": 58.5, "methods_agree_on_the_sign": "yes"}, "non-polar orthorhombic (Pbcn)": {"r²SCAN+rVV10": 102.7, "r²SCAN": 62.8, "PBEsol": 98.8, "LDA": 155.1, "HSE06": 32.9, "methods_agree_on_the_sign": "yes"}, "best-oriented polar": {"r²SCAN+rVV10": 0.0, "r²SCAN": 0.0, "PBEsol": 0.0, "LDA": 0.0, "HSE06": 0.0, "methods_agree_on_the_sign": "too close to tell"}}, "lowest_of_these": {"r²SCAN+rVV10": "monoclinic", "r²SCAN": "monoclinic", "PBEsol": "monoclinic", "LDA": "monoclinic", "HSE06": "monoclinic"}, "changes": {"from": "Hf0.5Zr0.5O2, stress-free", "the monoclinic (P2₁/c) phase's energy over that of the polar phase in the film's named orientation, in meV per formula unit": {"r²SCAN+rVV10": 4.6, "r²SCAN": 7.5, "PBEsol": 5.7, "LDA": 4.4, "HSE06": 9.8, "methods_agree_on_the_sign": "yes"}, "the antipolar orthorhombic (Pbca) phase's energy over that of the polar phase in the film's named orientation, in meV per formula unit": {"r²SCAN+rVV10": 0.9, "r²SCAN": 1.3, "PBEsol": 0.8, "LDA": 0.5, "HSE06": 1.5, "methods_agree_on_the_sign": "too close to tell"}, "the tetragonal (P4₂/nmc) phase's energy over that of the polar phase in the film's named orientation, in meV per formula unit": {"r²SCAN+rVV10": 4.9, "r²SCAN": 3.6, "PBEsol": 5.8, "LDA": 10.3, "HSE06": 4.3, "methods_agree_on_the_sign": "yes"}, "the non-polar orthorhombic (Pbcn) phase's energy over that of the polar phase in the film's named orientation, in meV per formula unit": {"r²SCAN+rVV10": 14.4, "r²SCAN": 16.3, "PBEsol": 13.3, "LDA": 11.5, "HSE06": 13.4, "methods_agree_on_the_sign": "yes"}, "the polar phase's gap, in eV": {"r²SCAN+rVV10": 0.0, "r²SCAN": 0.0, "PBEsol": 0.0, "LDA": 0.01, "HSE06": 0.0, "methods_agree_on_the_sign": "too close to tell"}, "the polar phase's last filled and first empty levels, in eV": {"HSE06": [0.0, 0.0]}}, "phases": {"polar orthorhombic (Pca2₁)": {"search": "PET-MAD relaxed 1 start, of which 1 kept this phase, and r²SCAN+rVV10 refined 1.", "r²SCAN+rVV10": {"a_b_c_A": [5.25, 5.04, 5.063], "volume_per_cation_site_A3": 33.49, "by_element": {"Hf": {"coordination": 6.8, "bond_A": 2.133, "bader_charge_e": 2.73}, "Zr": {"coordination": 6.8, "bond_A": 2.145, "bader_charge_e": 2.69}, "O": {"coordination": 3.4, "bond_A": 2.138, "bader_charge_e": -1.36}}, "mean_anion_shifts_from_fluorite_A": {"tetragonal_along_a": 0.354, "polar_along_c": 0.287, "antipolar_along_c": 0.284}, "mean_stress_in_the_plane_GPa": 0.0}, "r²SCAN": {"a_b_c_A": [5.267, 5.051, 5.078]}, "PBEsol": {"a_b_c_A": [5.242, 5.034, 5.056]}, "LDA": {"a_b_c_A": [5.198, 4.997, 5.014]}, "gap_eV": {"r²SCAN+rVV10": 4.58, "r²SCAN": 4.58, "PBEsol": 4.03, "LDA": 4.06, "HSE06": 5.72}}, "monoclinic (P2₁/c)": {"search": "PET-MAD relaxed 4 starts, of which 4 kept this phase, and r²SCAN+rVV10 refined 1.", "r²SCAN+rVV10": {"a_b_c_A": [5.25, 5.04, 5.259], "angles_deg": [81.4, 90.0, 90.0], "volume_per_cation_site_A3": 34.4, "by_element": {"Hf": {"coordination": 6.7, "bond_A": 2.128, "bader_charge_e": 2.72}, "Zr": {"coordination": 6.7, "bond_A": 2.139, "bader_charge_e": 2.68}, "O": {"coordination": 3.4, "bond_A": 2.133, "bader_charge_e": -1.35}}, "mean_stress_in_the_plane_GPa": -0.7}, "r²SCAN": {"a_b_c_A": [5.267, 5.051, 5.294], "angles_deg": [81.2, 90.0, 90.0]}, "PBEsol": {"a_b_c_A": [5.242, 5.034, 5.276], "angles_deg": [81.0, 90.0, 90.0]}, "LDA": {"a_b_c_A": [5.198, 4.997, 5.219], "angles_deg": [81.0, 90.0, 90.0]}, "gap_eV": {"r²SCAN+rVV10": 4.37, "r²SCAN": 4.33, "PBEsol": 3.75, "LDA": 3.78, "HSE06": 5.46}, "last_filled_and_first_empty_levels'_shifts_from_the_polar_phase_eV": {"HSE06": [-0.06, -0.31]}}, "antipolar orthorhombic (Pbca)": {"search": "PET-MAD relaxed 2 starts, of which 2 kept this phase, and r²SCAN+rVV10 refined 2.", "r²SCAN+rVV10": {"a_b_c_A": [5.25, 5.04, 5.017], "volume_per_cation_site_A3": 33.19, "by_element": {"Hf": {"coordination": 6.9, "bond_A": 2.135, "bader_charge_e": 2.73}, "Zr": {"coordination": 6.8, "bond_A": 2.147, "bader_charge_e": 2.69}, "O": {"coordination": 3.5, "bond_A": 2.139, "bader_charge_e": -1.36}}, "mean_stress_in_the_plane_GPa": -0.6}, "r²SCAN": {"a_b_c_A": [5.267, 5.051, 5.029]}, "PBEsol": {"a_b_c_A": [5.242, 5.034, 5.011]}, "LDA": {"a_b_c_A": [5.198, 4.997, 4.973]}, "gap_eV": {"r²SCAN+rVV10": 4.55, "r²SCAN": 4.53, "PBEsol": 3.98, "LDA": 4.01, "HSE06": 5.68}, "last_filled_and_first_empty_levels'_shifts_from_the_polar_phase_eV": {"HSE06": [-0.13, -0.16]}}, "tetragonal (P4₂/nmc)": {"search": "PET-MAD relaxed 1 start, of which 1 kept this phase, and r²SCAN+rVV10 refined 1.", "r²SCAN+rVV10": {"a_b_c_A": [5.25, 5.04, 5.063], "volume_per_cation_site_A3": 33.49, "by_element": {"Hf": {"coordination": 6.4, "bond_A": 2.133, "bader_charge_e": 2.74}, "Zr": {"coordination": 6.5, "bond_A": 2.147, "bader_charge_e": 2.7}, "O": {"coordination": 3.2, "bond_A": 2.14, "bader_charge_e": -1.36}}, "mean_stress_in_the_plane_GPa": 0.9}, "r²SCAN": {"a_b_c_A": [5.267, 5.051, 5.075]}, "PBEsol": {"a_b_c_A": [5.242, 5.034, 5.054]}, "LDA": {"a_b_c_A": [5.198, 4.997, 5.011]}, "gap_eV": {"r²SCAN+rVV10": 4.87, "r²SCAN": 4.87, "PBEsol": 4.28, "LDA": 4.26, "HSE06": 5.99}, "last_filled_and_first_empty_levels'_shifts_from_the_polar_phase_eV": {"HSE06": [-0.17, 0.1]}}, "non-polar orthorhombic (Pbcn)": {"search": "PET-MAD relaxed 3 starts, of which 1 kept this phase, and r²SCAN+rVV10 refined 1.", "r²SCAN+rVV10": {"a_b_c_A": [5.25, 5.04, 5.61], "volume_per_cation_site_A3": 37.11, "by_element": {"Hf": {"coordination": 5.9, "bond_A": 2.092, "bader_charge_e": 2.74}, "Zr": {"coordination": 5.8, "bond_A": 2.106, "bader_charge_e": 2.71}, "O": {"coordination": 2.9, "bond_A": 2.099, "bader_charge_e": -1.36}}, "mean_stress_in_the_plane_GPa": 4.7}, "r²SCAN": {"a_b_c_A": [5.267, 5.051, 5.642]}, "PBEsol": {"a_b_c_A": [5.242, 5.034, 5.615]}, "LDA": {"a_b_c_A": [5.198, 4.997, 5.537]}, "gap_eV": {"r²SCAN+rVV10": 5.04, "r²SCAN": 4.94, "PBEsol": 4.44, "LDA": 4.6, "HSE06": 6.18}, "last_filled_and_first_empty_levels'_shifts_from_the_polar_phase_eV": {"HSE06": [-0.37, 0.09]}}, "best-oriented polar": {"search": "PET-MAD relaxed 2 starts, of which 2 kept this phase, and r²SCAN+rVV10 refined 2.", "r²SCAN+rVV10": {"a_b_c_A": [5.25, 5.04, 5.063], "volume_per_cation_site_A3": 33.49, "by_element": {"Hf": {"coordination": 6.8, "bond_A": 2.133, "bader_charge_e": 2.73}, "Zr": {"coordination": 6.8, "bond_A": 2.145, "bader_charge_e": 2.69}, "O": {"coordination": 3.4, "bond_A": 2.138, "bader_charge_e": -1.36}}, "mean_stress_in_the_plane_GPa": 0.0}, "r²SCAN": {"a_b_c_A": [5.267, 5.051, 5.078]}, "PBEsol": {"a_b_c_A": [5.242, 5.034, 5.056]}, "LDA": {"a_b_c_A": [5.198, 4.997, 5.014]}, "gap_eV": {"r²SCAN+rVV10": 4.58, "r²SCAN": 4.58, "PBEsol": 4.03, "LDA": 4.06, "HSE06": 5.72}, "last_filled_and_first_empty_levels'_shifts_from_the_polar_phase_eV": {"HSE06": [0.0, 0.0]}}}, "r²SCAN+rVV10_structure_of_the_polar_phase": {"cell_A": [[10.501, 0.0, 0.0], [0.0, 10.08, 0.0], [-0.008, 0.011, 10.126]], "fractional_positions": {"Hf": "0.0159 0.0089 0.0001; 0.0159 0.0094 0.4998; 0.9834 0.2406 0.7494; 0.0161 0.5090 0.5007; 0.9841 0.7412 0.2505; 0.2662 0.2418 0.5001; 0.2661 0.7411 0.4998; 0.4839 0.2417 0.2505; 0.4842 0.2416 0.7503; 0.5164 0.5088 0.0003; 0.5161 0.5086 0.5002; 0.4840 0.7405 0.2501; 0.7338 0.0095 0.7502; 0.7659 0.2406 0.9996; 0.7659 0.2412 0.5002; 0.7661 0.7417 0.0006", "Zr": "0.9843 0.2415 0.2503; 0.0145 0.5085 0.9995; 0.9839 0.7425 0.7501; 0.2343 0.0078 0.2503; 0.2340 0.0090 0.7491; 0.2658 0.2417 0.9996; 0.2346 0.5086 0.2504; 0.2344 0.5081 0.7494; 0.2652 0.7410 0.9998; 0.5158 0.0086 0.9999; 0.5153 0.0092 0.4995; 0.4849 0.7412 0.7498; 0.7345 0.0085 0.2496; 0.7341 0.5081 0.2502; 0.7343 0.5076 0.7503; 0.7660 0.7420 0.4999", "O": "0.1331 0.1435 0.1250; 0.1168 0.1449 0.3763; 0.1324 0.1463 0.6247; 0.1150 0.1448 0.8749; 0.0655 0.4106 0.1815; 0.1826 0.4105 0.4329; 0.0645 0.4105 0.6815; 0.1837 0.4109 0.9320; 0.1327 0.6451 0.1264; 0.1165 0.6457 0.3761; 0.1337 0.6448 0.6245; 0.1163 0.6446 0.8754; 0.0653 0.9099 0.1806; 0.1836 0.9108 0.4331; 0.0647 0.9120 0.6803; 0.1831 0.9113 0.9313; 0.3842 0.1060 0.1259; 0.3664 0.1074 0.3753; 0.3834 0.1071 0.6250; 0.3670 0.1064 0.8746; 0.3159 0.3388 0.1820; 0.4327 0.3410 0.4305; 0.3157 0.3386 0.6808; 0.4343 0.3406 0.9298; 0.3844 0.6052 0.1252; 0.3670 0.6062 0.3756; 0.3835 0.6055 0.6241; 0.3672 0.6048 0.8756; 0.3165 0.8385 0.1822; 0.4335 0.8396 0.4304; 0.3152 0.8393 0.6799; 0.4332 0.8399 0.9310; 0.6334 0.1461 0.1254; 0.6167 0.1468 0.3755; 0.6336 0.1458 0.6259; 0.6175 0.1457 0.8749; 0.5648 0.4107 0.1812; 0.6830 0.4106 0.4328; 0.5646 0.4104 0.6809; 0.6834 0.4101 0.9329; 0.6330 0.6454 0.1254; 0.6156 0.6447 0.3755; 0.6333 0.6439 0.6253; 0.6166 0.6446 0.8767; 0.5657 0.9101 0.1823; 0.6839 0.9117 0.4321; 0.5659 0.9120 0.6824; 0.6844 0.9105 0.9309; 0.8834 0.1054 0.1241; 0.8667 0.1060 0.3761; 0.8830 0.1049 0.6250; 0.8664 0.1049 0.8749; 0.8155 0.3394 0.1794; 0.9322 0.3408 0.4320; 0.8153 0.3378 0.6813; 0.9329 0.3390 0.9295; 0.8833 0.6067 0.1256; 0.8678 0.6057 0.3756; 0.8840 0.6052 0.6254; 0.8653 0.6068 0.8760; 0.8157 0.8386 0.1816; 0.9342 0.8411 0.4299; 0.8152 0.8403 0.6819; 0.9334 0.8400 0.9329"}}, "run_times": ["one phase's search with PET-MAD, and its r²SCAN+rVV10 relaxations in our DFT code, 5 runs (96 atoms): 59 to 85 s each on 4 vCPUs (AMD EPYC).", "tighter r²SCAN+rVV10 relaxations of the phases in our DFT code, 7 runs (96 atoms): 69 to 124 s each on 8 vCPUs (AMD EPYC, Intel Xeon).", "one phase's r²SCAN+rVV10 relaxations in our DFT code as a clamped film, with starts and steps from PET-MAD, 6 runs (96 atoms): 73 to 196 s each on 4 vCPUs (AMD EPYC).", "r²SCAN+rVV10 single points in our DFT code, with a search for lower electronic states and Bader charges (96 atoms): 805 s on 16 vCPUs (AMD EPYC).", "the phases, bands and saddle relaxed again in r²SCAN, in our DFT code, with steps from PET-MAD (96 atoms): 1,539 s on 8 vCPUs (AMD EPYC).", "tighter r²SCAN relaxations of the phases in our DFT code (96 atoms): 564 s on 8 vCPUs (AMD EPYC).", "r²SCAN single points in our DFT code, with a search for lower electronic states (96 atoms): 345 s on 16 vCPUs (AMD EPYC).", "the phases, bands and saddle relaxed again in PBEsol, in our DFT code, with steps from PET-MAD (96 atoms): 942 s on 8 vCPUs (AMD EPYC).", "tighter PBEsol relaxations of the phases in our DFT code (96 atoms): 456 s on 8 vCPUs (Intel Xeon).", "PBEsol single points in our DFT code, with a search for lower electronic states (96 atoms): 86 s on 16 vCPUs (AMD EPYC).", "the phases, bands and saddle relaxed again in LDA, in our DFT code, with steps from PET-MAD (96 atoms): 1,226 s on 8 vCPUs (AMD EPYC).", "tighter LDA relaxations of the phases in our DFT code (96 atoms): 234 s on 8 vCPUs (AMD EPYC).", "LDA single points in our DFT code, with a search for lower electronic states (96 atoms): 77 s on 16 vCPUs (AMD EPYC).", "HSE06 single points in our DFT code, with a search for lower electronic states (96 atoms): 79 s on one H100."]}